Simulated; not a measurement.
{"formula": "U3Ni4P4", "space_group": "Immm", "property": "relaxed structure and formation energy", "method": {"name": "r²SCAN", "program": "dft", "known_error": "On compounds of Pa to Cm in our tests, with or without rVV10, it missed over 50 measured formation enthalpies by 0.07 to 0.08 eV per atom and 147 volumes by 2.2% on average. Its competing phases and elements may have used any of our builds. Put on one zero, their energies agreed within 0.13 meV per atom in nine of ten, but about one magnetic run in fifty ended in another state."}, "notes": ["A learned potential took the relaxation's first steps, and DFT finished it. No distortion of lower symmetry was looked for, except any that an order of spins or orbitals brings, so the crystal may be unstable against one.", "The values with spin–orbit coupling rest on a further run, with no atom moved and the spins started along c. All the others leave it out. With Pa to Cm we haven't tested the coupling's effect on the formation energy against measurement, and it can differ much between functionals and between programs.", "The hull is built from a list of measured and predicted phases of these elements, in the same method. Most of those were relaxed by a learned potential and then loosely by DFT, which in a few left the potential's cell as it was.", "In our tests the cohesive energies of 22 transition metals missed by 0.4 eV per atom on average, and a compound carries its elements' errors in proportion.", "In our tests the cohesive energies of Th to Cm missed by up to 1 eV per atom.", "The states at the Fermi level are averaged over about 0.1 eV.", "A label such as U1 counts that element's sites, in the structure's order.", "Our list of phases has no other structure of this formula, so none was compared.", "A partly filled 5f shell has several states in r²SCAN, and a calculation can end in one that is up to 0.1 eV per atom above the lowest, with another gap and another ranking of the magnetic orders. In our tests, r²SCAN's volumes for metals with moments on uranium ran from 4% too small to 7% too large.", "The moments on uranium are the spins alone, without the orbital moment, which opposes the spin and is usually as large or larger. The real moments on uranium, and their order, may be quite different, and in many such metals they vanish.", "Uranium has no stable isotope, so this crystal is radioactive.", "DFT can miss strong correlation in the 5f bands of uranium, so the real states at the Fermi level may be quite different.", "r²SCAN can give a metal moments that are too large, or that the real one lacks, and can choose the wrong order."], "caution": "Some of these results are doubtful; see the notes after them.", "values": {"formation_energy_eV_per_atom": -0.955, "energy_above_hull_meV_per_atom": 22, "cohesive_energy_eV_per_atom": 5.37, "band_gap_eV": 0.0, "states_at_fermi_level_per_eV_per_atom": 0.9, "unenhanced_sommerfeld_coefficient_mJ_per_K2_per_mol_of_atoms": 2.12, "density_g_per_cm3": 10.22, "volume_Å3_per_atom": 15.84, "magnetic_order": "antiferromagnetic", "kind_of_order_is_decided_in_this_method": false, "net_moment_μB_per_formula_unit": 0.0, "formation_energy_with_spin_orbit_eV_per_atom": -0.959, "band_gap_with_spin_orbit_eV": 0.0, "states_at_fermi_level_with_spin_orbit_per_eV_per_atom": 0.96, "dimensions_of_bonding": 3, "is_polar": false, "nearest_neighbours_Å": {"Ni–P": 2.19, "U–Ni": 2.92, "U–P": 2.94}, "neighbours": {"U1": "4 Ni at 2.92 Å and 8 P at 3.03 Å", "U2": "6 P (2 at 2.94 and 4 at 2.97 Å) and 8 Ni (2 at 2.98, 2 at 3.01 and 4 at 3.04 Å) [UP₆ trigonal prism; 1 more P at 3.47 Å]", "Ni1": "4 P at 2.32 Å, 4 Ni at 2.79 Å and 4 U (2 at 2.98 and 2 at 3.01 Å) [NiP₄ tetrahedron, angles 106 to 117°]", "Ni2": "3 P (2 at 2.19 and 1 at 2.24 Å) and 6 U (2 at 2.92 and 4 at 3.04 Å) [NiP₃ trigonal plane]", "P1": "2 Ni at 2.19 Å, 1 P at 2.35 Å and 6 U (2 at 2.94 and 4 at 3.03 Å)", "P2": "5 Ni (1 at 2.24 and 4 at 2.32 Å) and 4 U at 2.97 Å"}, "shortest_distances_of_other_pairs_Å": {"U–U": 3.88}, "lowest_mixture_of_other_formulas": [{"formula": "UNiP", "space_group": "P6_3/mmc", "share_of_atoms": 0.545, "formation_energy_eV_per_atom": -0.994, "structure_is_by_analogy": true}, {"formula": "UNi2P2", "space_group": "Pnma", "share_of_atoms": 0.455, "formation_energy_eV_per_atom": -0.956, "structure_is_by_analogy": true}], "energy_above_that_mixture_meV_per_atom": 22}, "structure": {"cell": {"a": 3.927, "b": 3.961, "c": 22.409}, "sites": [["U", "2a", 0, 0, 0], ["U", "4j", 0.5, 0, 0.1495], ["Ni", "4i", 0, 0, 0.2493], ["Ni", "4j", 0.5, 0, 0.4044], ["P", "4i", 0, 0, 0.4475], ["P", "4j", 0.5, 0, 0.3044]], "relaxed_in": "r²SCAN", "before_relaxation": {"source": "a calculated one from the Alexandria database", "space_group": "Immm", "cell": {"a": 3.814, "b": 3.819, "c": 23.415}, "sites": [["U", "2a", 0, 0, 0], ["U", "4j", 0.5, 0, 0.1467], ["Ni", "4i", 0, 0, 0.25], ["Ni", "4j", 0.5, 0, 0.4001], ["P", "4i", 0, 0, 0.448], ["P", "4j", 0.5, 0, 0.3046]]}}, "notes_on_the_results": {"notes": ["Through its 8 P, U1 shares faces with 4 U, edges with 8 U and 4 Ni, and corners with 8 U and 8 Ni. Through its 6 P, U2 shares faces with 2 U, edges with 4 U and 8 Ni, and corners with 8 U (U–P–U 137 to 139°) and 8 Ni. Through its 4 P, Ni1 shares edges with 4 U and 4 Ni, and corners with 8 U and 8 Ni (Ni–P–Ni 116 to 122°). Through its 3 P, Ni2 shares edges with 6 U, and corners with 4 U and 6 Ni (Ni–P–Ni 121 to 128°).", "The formation energy is relative to α-U, ferromagnetic fcc Ni and black P (measured enthalpies usually start from red P or else from white P, which lies higher).", "The magnetic order is undecided, since the lowest states are too close to rank with confidence.", "In its magnetic order, a distortion strains the crystal by up to 0.7% and shifts atoms by up to 0.02 Å, which is averaged out in the structure that is given."]}, "run_times": {"relaxation_and_ground_state": ["The learned potential PET-OMat, first guess at the structure, which DFT may not use (11 atoms): 10 s on 4 vCPUs (AMD EPYC).", "r²SCAN single point, 5 runs (11 atoms, spin-polarised): from 1.8 min (49 k-points) to 7.5 min (243 k-points, light settings) on 4 vCPUs (Intel Xeon), summing to 21 min.", "r²SCAN single point, 7 runs (spin-polarised): from 1.8 min (11 atoms, 560 k-points) to 6.0 min (22 atoms, 400 k-points) on 16 vCPUs (Intel Xeon), summing to 21 min.", "r²SCAN relaxation, 9 runs (spin-polarised): from 2.4 min (11 atoms, 240 k-points, 6 steps) to 83 min (22 atoms, 140 k-points, 19 steps) on 16 vCPUs, summing to 4.5 h.", "r²SCAN relaxation (22 atoms, 128 k-points, spin-polarised, 7 steps): 53 min on 32 vCPUs (Intel Xeon).", "r²SCAN single point (11 atoms, 243 k-points, light settings): 15 s on 4 vCPUs (Intel Xeon).", "r²SCAN single point, 9 runs (22 atoms, spin-polarised): from 43 s (100 k-points, light settings) to 3.4 min (400 k-points) on 16 vCPUs, summing to 11 min.", "r²SCAN relaxation, with its SCF unconverged (22 atoms, 128 k-points, spin-polarised): 11 min on 16 vCPUs (Intel Xeon).", "r²SCAN single point with band energies (22 atoms, 400 k-points, bands at 292 k-points, spin-polarised): 7.4 min on 16 vCPUs (Intel Xeon).", "r²SCAN single point with density of states (22 atoms, 60 k-points, 480-point k-mesh for the density of states, spin-polarised): 2.2 min on 16 vCPUs (Intel Xeon).", "r²SCAN+SOC single point with density of states (22 atoms, 60 k-points, 480-point k-mesh for the density of states): 17 min on 16 vCPUs (Intel Xeon).", "Together these used 120 vCPU-hours."]}}